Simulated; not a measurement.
{"material": "amorphous Ge₄₈Se₂₇Te₂₅", "family": "infrared chalcogenide glasses", "design": {"base": "Ge", "second": "Se", "second_percent": 27, "third": "Te", "third_percent": 25, "fourth": null, "fourth_percent": 0}, "nominal_atomic_percent": {"Ge": 48.0, "Se": 27.0, "Te": 25.0}, "method": "One cell of this glass, which learned potentials quenched from the melt and DFT then relaxed. One cell's values scatter about the glass's. The melts were cooled under a load, which was chosen to bring six trial glasses near their measured densities. So fast a quench leaves more disorder than a real glass has, and the composition may really crystallise or unmix. VASP then calculated the cells in r²SCAN+rVV10 at one k-point, without spin. A cell counts as relaxed if no force is over 0.15 eV/Å. A learned potential proposes how the ions follow a strain or a field, and directions in which it slides are pinned. That can leave one cell's modulus a fifth too high. The moduli are Voigt's averages, an upper bound. Neighbours are counted within 0.4 Å of the sum of their covalent radii but not across four-membered rings, and their means are over the atoms. The mean bond length averages each kind of bond's median. The formation energy is from the elements' crystals and molecules, whose runs had their own cutoff and k-meshes, with no correction. The electrons' responses are plain r²SCAN's. The spectrum is of independent electrons on a finer mesh, with the empty bands raised by HSE06's shift. Tauc's line is fitted where α is 100,000 to 400,000 per cm. The index is at 1550 nm, from that spectrum alone. The index leaves out the defects' absorption, below the Tauc gap or under 0.25 eV in r²SCAN. A nearly gapless cell's index can be a fifth from the others'.", "check_against_measurements": {"summary": "Against measurements on chalcogenide films and glasses, this method's mean error, and its root-mean-square error in a change, were: density 3% low and 4% (32 cases, and 1 with no value); Young's modulus 14% low and 20% (32 cases); index 7% high and 11% (18 cases); dielectric constant κ 4% high and 24% (8 cases, and 2 with no value); Tauc gap 22% low and 29% (27 cases). Over amorphous materials of all sorts, they were 1% high and 2% for 50 bond lengths, and 1% high and 13% for 53 coordination numbers. Between like materials the Tauc gap did no better than predicting no change. There were too few cases to judge dielectric constant κ. No formation energy or thermal conductivity was compared.", "properties": {"density": {"bar": "met", "least_change_taken_as_resolved": "10%"}, "Young's modulus": {"bar": "missed, with an error in a change of 20%, against a bar of 13% and 44% for predicting no change", "least_change_taken_as_resolved": "22%"}, "refractive index": {"bar": "missed, with an error in a change of 11%, against a bar of 3.5% and 22% for predicting no change", "least_change_taken_as_resolved": "13%"}, "mean bond length": {"bar": "missed, with an error in a change of 2.7% among films, against a bar of 2% and 22% for predicting no change", "least_change_taken_as_resolved": "4%"}, "mean coordination number": {"bar": "missed, with an error in a change of 13% (15% among films), against a bar of 10% and 69% for predicting no change", "least_change_taken_as_resolved": "17%"}}, "failed": {"Tauc gap, between like materials": "an error in a change of 29%, against a bar of 9% and 24% for predicting no change"}}, "atoms_in_the_cell": {"Ge": 48, "Se": 27, "Te": 25}, "density_g_per_cm3": 5.164, "youngs_modulus_gpa": 30.343, "mean_coordination": 2.96, "mean_bond_length_angstrom": 2.622, "formation_energy_ev_per_atom": -0.04, "bulk_modulus_gpa": 21.301, "shear_modulus_gpa": 12.016, "failures": [], "structure_from_the_learned_potential": {"cubic_cell_side_angstrom": 14.042, "positions_angstrom": {"Ge": [[4.17, 6.617, 5.521], [11.512, 5.951, 6.071], [8.989, 11.971, 4.58], [7.637, 6.675, 6.689], [1.555, 8.845, 4.177], [11.606, 10.259, 6.9], [4.472, 4.012, 12.76], [12.01, 8.251, 2.598], [6.812, 7.98, 10.486], [3.344, 4.323, 4.824], [9.566, 8.448, 13.402], [13.629, 11.7, 12.565], [12.813, 0.9, 4.661], [6.152, 10.098, 11.527], [0.92, 3.996, 4.694], [11.892, 1.302, 12.278], [13.376, 4.862, 1.289], [12.406, 0.069, 8.01], [4.703, 7.332, 9.479], [6.437, 9.664, 0.645], [6.338, 10.32, 7.572], [7.24, 1.461, 3.639], [13.439, 7.373, 12.439], [5.855, 12.495, 10.746], [2.437, 13.429, 10.524], [8.45, 9.274, 3.37], [8.067, 1.401, 13.226], [3.799, 0.892, 11.918], [0.01, 6.008, 9.187], [9.204, 5.624, 2.585], [3.761, 0.021, 4.533], [4.816, 9.843, 3.852], [1.707, 1.648, 7.52], [13.26, 2.352, 0.858], [8.585, 3.098, 4.905], [0.688, 3.306, 12.15], [10.212, 11.288, 10.693], [10.554, 7.255, 10.061], [2.919, 6.579, 11.024], [3.537, 6.329, 13.492], [8.14, 1.733, 10.45], [0.707, 12.368, 2.285], [7.477, 13.673, 7.423], [10.771, 2.034, 1.557], [9.651, 2.616, 7.133], [11.206, 11.531, 3.588], [2.752, 11.577, 13.868], [5.273, 2.268, 2.32]], "Se": [[10.558, 3.584, 3.49], [4.588, 9.301, 13.221], [7.977, 10.674, 13.108], [11.352, 9.175, 11.693], [12.313, 5.574, 11.022], [4.266, 9.499, 8.675], [6.29, 13.742, 4.927], [2.764, 2.382, 13.51], [6.398, 8.873, 5.408], [10.06, 2.958, 13.451], [7.376, 2.121, 7.979], [10.141, 7.324, 4.208], [2.334, 11.239, 11.407], [10.554, 10.112, 1.706], [9.347, 10.285, 6.331], [1.071, 5.466, 13.578], [7.39, 7.74, 1.59], [8.066, 13.294, 10.19], [4.057, 0.29, 2.05], [1.065, 8.016, 10.471], [3.788, 4.124, 2.471], [6.066, 11.26, 2.316], [12.402, 13.312, 2.577], [3.863, 2.289, 5.915], [8.104, 8.832, 8.722], [5.353, 13.444, 12.946], [12.909, 10.433, 4.911]], "Te": [[0.873, 13.69, 13.914], [0.382, 10.09, 0.685], [0.748, 1.901, 3.06], [5.147, 2.65, 10.555], [10.991, 12.83, 12.89], [0.241, 0.688, 10.151], [3.018, 11.156, 5.038], [12.375, 7.945, 7.76], [11.354, 6.444, 0.572], [5.426, 5.468, 7.842], [12.481, 11.604, 9.009], [1.844, 7.406, 6.483], [2.039, 4.306, 9.941], [13.642, 3.389, 6.832], [0.578, 13.548, 6.173], [9.615, 5.237, 7.921], [7.01, 5.104, 4.425], [8.718, 0.199, 1.835], [4.311, 13.266, 8.703], [3.693, 7.828, 2.721], [10.004, 13.909, 6.187], [0.023, 6.104, 3.489], [8.291, 6.446, 11.952], [10.86, 1.814, 9.854], [6.568, 3.427, 0.299]]}}, "structure_relaxed_by_dft": {"cubic_cell_side_angstrom": 14.149, "positions_angstrom": {"Ge": [[4.096, 6.756, 5.667], [11.659, 6.046, 6.181], [9.069, 12.03, 4.554], [7.728, 6.73, 6.77], [1.529, 8.979, 4.4], [11.623, 10.414, 6.976], [4.503, 4.093, 12.866], [12.044, 8.259, 2.59], [6.788, 8.083, 10.6], [3.352, 4.443, 4.848], [9.632, 8.547, 13.505], [13.777, 11.839, 12.628], [12.962, 0.871, 4.528], [6.145, 10.196, 11.684], [0.927, 4.03, 4.641], [11.957, 1.303, 12.458], [13.405, 4.904, 1.331], [12.585, 0.126, 7.946], [4.71, 7.335, 9.576], [6.495, 9.728, 0.713], [6.29, 10.36, 7.614], [7.334, 1.545, 3.681], [13.429, 7.416, 12.54], [5.978, 12.609, 10.872], [2.541, 13.525, 10.605], [8.489, 9.337, 3.541], [8.121, 1.393, 13.365], [3.849, 0.921, 12.001], [14.006, 6.059, 9.268], [9.243, 5.669, 2.671], [3.833, 0.046, 4.578], [4.874, 9.846, 3.853], [1.772, 1.569, 7.406], [13.369, 2.36, 0.768], [8.696, 3.131, 5.022], [0.697, 3.24, 12.145], [10.315, 11.407, 10.776], [10.541, 7.331, 10.133], [2.853, 6.563, 11.074], [3.372, 6.374, 13.57], [8.309, 1.704, 10.532], [0.792, 12.428, 2.299], [7.648, 13.777, 7.403], [10.873, 2.112, 1.569], [9.848, 2.609, 7.219], [11.326, 11.524, 3.577], [2.846, 11.685, 13.934], [5.345, 2.36, 2.369]], "Se": [[10.649, 3.635, 3.543], [4.62, 9.368, 13.411], [8.009, 10.73, 13.237], [11.402, 9.241, 11.788], [12.261, 5.635, 11.135], [4.202, 9.404, 8.565], [6.381, 13.925, 4.984], [2.776, 2.447, 13.561], [6.598, 8.887, 5.294], [10.129, 2.983, 13.543], [7.551, 2.096, 8.08], [10.177, 7.384, 4.314], [2.474, 11.322, 11.451], [10.798, 10.171, 1.614], [9.348, 10.393, 6.369], [0.953, 5.446, 13.608], [7.368, 7.803, 1.702], [8.202, 13.348, 10.292], [4.168, 0.342, 2.089], [0.982, 8.02, 10.569], [3.902, 4.251, 2.49], [5.988, 11.367, 2.312], [12.565, 13.333, 2.568], [3.88, 2.352, 5.93], [8.076, 9.032, 8.862], [5.448, 13.61, 13.056], [12.952, 10.369, 4.968]], "Te": [[0.901, 13.818, 14.031], [0.519, 10.207, 0.597], [0.81, 1.974, 2.939], [5.103, 2.762, 10.623], [11.117, 12.9, 12.996], [0.319, 0.601, 10.247], [3.193, 11.094, 5.289], [12.349, 8.09, 7.895], [11.321, 6.424, 0.621], [5.493, 5.502, 7.912], [12.583, 11.778, 9.049], [1.608, 7.233, 6.54], [1.962, 4.321, 9.941], [13.827, 3.324, 6.813], [0.599, 13.592, 6.065], [9.745, 5.241, 8.008], [7.083, 5.136, 4.579], [8.902, 0.267, 1.887], [4.496, 13.485, 8.83], [3.525, 7.953, 2.757], [10.171, 14.028, 6.096], [0.017, 6.183, 3.512], [8.205, 6.556, 12.104], [10.984, 1.745, 9.981], [6.628, 3.455, 0.299]]}}, "run_times": ["melt and quench on a learned NEP in LAMMPS, and an anneal on PET-MAD-S 1.6, 6 runs (100 atoms): 1,049 to 1,143 s each on 4 vCPUs (AMD EPYC).", "r²SCAN+rVV10 relaxation in VASP, 6 runs (100 atoms): 428 to 808 s each on 16 vCPUs (AMD EPYC, Intel Xeon).", "r²SCAN response to a field in VASP, 4 runs (100 atoms): 1,419 to 2,614 s each on 16 vCPUs (AMD EPYC, Intel Xeon).", "r²SCAN+rVV10 force constants in VASP, 4 runs (100 atoms): 515 to 632 s each on 16 vCPUs (AMD EPYC, Intel Xeon).", "r²SCAN+rVV10 elastic constants in VASP, 6 runs (100 atoms): 758 to 1,431 s each on 16 vCPUs (AMD EPYC, Intel Xeon).", "HSE06 levels in VASP, 4 runs (100 atoms): 149 to 218 s each on 16 vCPUs (AMD EPYC, Intel Xeon).", "r²SCAN optical spectrum in VASP, 4 runs (100 atoms): 401 to 683 s each on 16 vCPUs (AMD EPYC, Intel Xeon)."]}